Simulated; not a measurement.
{"formula": "FeWO3F2", "space_group": "Cmcm", "property": "electric field gradients and quadrupole couplings", "method": {"name": "r²SCAN+U (U = 2.5 eV on Fe and 3 eV on W)", "program": "dft", "known_error": "In our tests on 74 crystals, none a known magnet or with a U, 83 quadrupole couplings lay typically 10% from the measured ones, but small ones can be far off, and in four salts with nearly degenerate d orbitals Fe's Mössbauer splittings were mostly 1.6 to 3 times too large."}, "notes": ["The gradients are for atoms at rest. Vzz is the tensor's principal value of largest size. A coupling is the size of eQVzz/h, for the isotope's tabulated quadrupole moment Q (Stone, IAEA, INDC(NDS)-0833, 2021). A site's number counts its element's sites in the structure's order.", "Spin–orbit coupling is left out, which can move the gradients at and beside W. In our tests it moved some heavy elements' by next to nothing, and Bi's in Bi₂Se₃ by over half.", "We haven't compared a gradient at W with measurement, so the known error doesn't cover it.", "The gradients are those of the magnetic state, whose order, uneven filling of the orbitals or slight distortion can give a site a gradient or an asymmetry that the structure's symmetry forbids. Where it makes a site's atoms differ, the largest is given. An NQR line leaves out the hyperfine field of that order, which would split it.", "The remaining notes are on the crystal's structure and ground state.", "In our tests on oxides, the gap in r²SCAN with a U missed measured ones by 0.5 eV on average, and was about as often too wide as too narrow.", "r²SCAN+U can choose the wrong magnetic order, or give one to a crystal that really has none."], "caution": "Some of these results are doubtful; see the notes after them.", "structure": {"cell": {"a": 3.66, "b": 10.202, "c": 9.723}, "sites": [["Fe", "4a", 0, 0, 0], ["W", "4c", 0, 0.2713, 0.25], ["O", "4c", 0, 0.8149, 0.25], ["O", "8f", 0, 0.1616, 0.111], ["F", "8f", 0, 0.431, 0.1103]], "relaxed_in": "r²SCAN+U (U = 2.5 eV on Fe and 3 eV on W)", "starting_structure": "a calculated one from the Open Quantum Materials Database"}, "values": {"sites": {"Fe": {"Vzz_1e21_V_per_m2": 10.1, "asymmetry": 0.67}, "W": {"Vzz_1e21_V_per_m2": -15.8, "asymmetry": 0.96}, "O1": {"Vzz_1e21_V_per_m2": 6.19, "asymmetry": 0.11, "Vzz_axis": "along a", "isotope": "17O", "quadrupole_coupling_size_MHz": 3.83, "highest_NQR_line_MHz": 1.15}, "O2": {"Vzz_1e21_V_per_m2": -2.28, "asymmetry": 0.62, "Vzz_axis": "at 75° to its shortest bond (to W)", "isotope": "17O", "quadrupole_coupling_size_MHz": 1.41, "highest_NQR_line_MHz": 0.397}, "F": {"Vzz_1e21_V_per_m2": -6.34, "asymmetry": 0.91}}}, "ground_state": {"method": "r²SCAN+U", "program": "dft", "energy_above_hull_meV_per_atom": 6, "magnetic_order": "antiferromagnetic"}, "notes_on_the_results": {"notes": ["By Löwdin's projections, O1's p orbital along the axis of Vzz holds 1.54 electrons, and the two across it 1.71 each on average; O2's p orbital along the axis of Vzz holds 1.67 electrons, and the two across it 1.61 each on average. These counts move charge from anions to cations, so they compare only between sites with like neighbours, and to about 0.03 electron. In our tests an imbalance of under 0.2 electron followed the gradient poorly.", "Where the asymmetry is near 1, Vzz's sign and axis say little.", "The remaining notes are on the crystal's structure and ground state.", "The crystal's relaxation began in space group P2_1/m with 14 atoms in the primitive cell, and ended within 0.03 Å of the higher symmetry of space group Cmcm.", "The electrons with a U may settle in several states, and this is the lowest that a search found in this cell."]}, "run_times": {"this_property": ["r²SCAN+U single point with electric field gradients (28 atoms, 120 k-points, spin-polarised): 47 s on 16 vCPUs (AMD EPYC).", "r²SCAN+U single point (28 atoms, 120 k-points, spin-polarised): 55 s on 16 vCPUs (AMD EPYC).", "Together these used 27 vCPU-minutes."]}}